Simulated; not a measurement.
{"formula": "La6FeGe2", "space_group": "P-62m", "property": "electric field gradients and quadrupole couplings", "method": {"name": "r²SCAN", "program": "dft", "known_error": "In our tests on 74 crystals, none a known magnet or with a U, 83 quadrupole couplings lay typically 10% from the measured ones, but small ones can be far off, and in four salts with nearly degenerate d orbitals Fe's Mössbauer splittings were mostly 1.6 to 3 times too large."}, "notes": ["The gradients are for atoms at rest. Vzz is the tensor's principal value of largest size. A coupling is the size of eQVzz/h, for the isotope's tabulated quadrupole moment Q (Stone, IAEA, INDC(NDS)-0833, 2021). A site's number counts its element's sites in the structure's order.", "The remaining notes are on the crystal's structure and ground state.", "r²SCAN puts the magnetic metals Cr, Fe and Co too low in energy beside many of their compounds, so one that has been made can seem unstable, most of all where that element is among its competing phases.", "r²SCAN can give a metal moments that are too large, or that the real one lacks, and can choose the wrong order."], "caution": "Some of these results are doubtful; see the notes after them.", "values": {"sites": {"La1": {"Vzz_1e21_V_per_m2": 12.4, "asymmetry": 0.52, "Vzz_axis": "at right angles to c (towards a neighbouring Fe)", "isotope": "139La", "quadrupole_coupling_size_MHz": 61.6, "highest_NQR_line_MHz": 12.8}, "La2": {"Vzz_1e21_V_per_m2": 5.38, "asymmetry": 0.52, "Vzz_axis": "at right angles to c", "isotope": "139La", "quadrupole_coupling_size_MHz": 26.8, "highest_NQR_line_MHz": 5.57}, "Fe": {"Vzz_1e21_V_per_m2": -5.43, "asymmetry": 0.15}, "Ge": {"Vzz_1e21_V_per_m2": 0.2, "asymmetry": 0.91, "isotope": "73Ge", "quadrupole_coupling_size_MHz": 0.943, "highest_NQR_line_MHz": 0.146}}}, "structure": {"cell": {"a": 8.059, "c": 4.614}, "sites": [["La", "3f", 0.4322, 0, 0], ["La", "3g", 0.7702, 0, 0.5], ["Fe", "1a", 0, 0, 0], ["Ge", "2d", "1/3", "2/3", 0.5]], "relaxed_in": "r²SCAN", "starting_structure": "a calculated one from the Alexandria database"}, "ground_state": {"method": "r²SCAN", "program": "dft", "energy_above_hull_meV_per_atom": 51, "magnetic_order": "antiferromagnetic"}, "notes_on_the_results": {"notes": ["At Fe and Ge, a coarser mesh of k-points may change the gradient by up to a quarter, or by 0.04 × 10²¹ V/m² where it is small.", "The gradients are those of the magnetic state, whose order, uneven filling of the orbitals or slight distortion can give a site a gradient or an asymmetry that the structure's symmetry forbids. Where it makes a site's atoms differ, the largest is given. Vzz runs from +11.5 to +12.4 at La1 and from +5.12 to +5.38 at La2. An NQR line leaves out the hyperfine field of that order, which would split it.", "Where the asymmetry is near 1, Vzz's sign and axis say little.", "The remaining notes are on the crystal's structure and ground state.", "In its magnetic order, a distortion shifts atoms by up to 0.02 Å, which is averaged out in the structure that is given."]}, "run_times": {"this_property": ["r²SCAN single point with electric field gradients, 2 runs (18 atoms, spin-polarised): 2.0 min (180 k-points) and 4.1 min (384 k-points) on 16 vCPUs (AMD EPYC)."]}}